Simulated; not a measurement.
{"formula": "GaAlN2", "space_group": "P3m1", "property": "dielectric response", "method": {"name": "r²SCAN perturbation theory, at 0 K", "program": "dft", "known_error": "In our tests against measurements, in r²SCAN, electronic permittivities of main-group and closed-shell compounds were typically 4% too high (65 crystals), and static ones under 20 were 4% off (85, mostly measured at room temperature)."}, "notes": ["The indices and the reflectance, at normal incidence, hold well below the gap and above the vibrations, and the polarisability is by Clausius and Mossotti's relation. A single permittivity is a mean over directions, and the single index and the reflectance follow from the mean electronic permittivity. The principal indices are listed lowest first, and the birefringence is their spread.", "Tensors have x along a and y in the plane of a and b, and a Born tensor is that of the atom at its site's listed position, with a row for each direction of the field. An element's sites are numbered in the structure's order.", "The listed frequencies are harmonic, at Γ and transverse, with each degenerate set given once. Stability away from Γ wasn't calculated.", "The static permittivity is for a cell that keeps its shape, so it leaves out any part from a piezoelectric strain.", "The remaining notes are on the crystal's structure and ground state.", "The gap in r²SCAN is typically 20 to 30% too narrow, by our tests."], "caution": "Some of these results are doubtful; see the notes after them.", "values": {"static_permittivity": 8.96, "electronic_permittivity": 4.76, "ionic_permittivity": 4.2, "refractive_index": 2.18, "principal_refractive_indices": [2.172, 2.172, 2.202], "birefringence": 0.031, "reflectance_below_the_gap": 0.138, "electronic_polarisability_Å3_per_formula_unit": 5.79, "static_permittivity_tensor": [[8.6, 0, 0], [0, 8.6, 0], [0, 0, 9.66]], "electronic_permittivity_tensor": [[4.72, 0, 0], [0, 4.72, 0], [0, 0, 4.85]], "born_charges_e": [{"site": "Ga", "mean": 2.62, "tensor": [[2.63, 0, 0], [0, 2.63, 0], [0, 0, 2.59]]}, {"site": "Al", "mean": 2.62, "tensor": [[2.51, 0, 0], [0, 2.51, 0], [0, 0, 2.83]]}, {"site": "N1", "mean": -2.56, "tensor": [[-2.48, 0, 0], [0, -2.48, 0], [0, 0, -2.72]]}, {"site": "N2", "mean": -2.68, "tensor": [[-2.66, 0, 0], [0, -2.66, 0], [0, 0, -2.7]]}], "infrared_active_frequencies_cm-1": [191, 425, 576, 605, 647, 720], "permittivity_that_each_adds": [0.02, 0.26, 1.29, 1.32, 1.28, 0.03], "other_optical_frequencies_cm-1": [], "highest_polar_longitudinal_frequency_cm-1": 836}, "measured": ["Measured on Al0.5Ga0.5N (alloy, P63mc): electronic permittivity 4.4 (film, in the basal plane, infrared ellipsometry)."], "structure": {"cell": {"a": 3.143, "c": 5.093}, "sites": [["Ga", "1a", 0, 0, 0], ["Al", "1b", "1/3", "2/3", 0.498], ["N", "1a", 0, 0, 0.3851], ["N", "1b", "1/3", "2/3", 0.8698]], "relaxed_in": "r²SCAN", "starting_structure": "a calculated one from the Materials Project"}, "ground_state": {"method": "r²SCAN", "program": "dft", "energy_above_hull_meV_per_atom": 8, "magnetic_order": "none"}, "notes_on_the_results": {"notes": ["The k-mesh may be coarse for the vibrations. It wasn't refined further, since a small error in their forces would change the static permittivity by under 4%.", "Of the 4.20 that the ions add to the mean permittivity, 1.32 comes from the vibration at 605 cm⁻¹ (kinetic energy 58% N and 42% Al), 1.29 from that at 576 cm⁻¹ (87% N and 13% Ga) and 1.28 from that at 647 cm⁻¹ (68% N and 32% Al). The lowest vibration that adds 0.1 or more is at 425 cm⁻¹ (44% Ga, 35% Al and 21% N), and adds 0.26. The polar vibrations' mean frequency, weighted by what each adds and taken over inverse squares, is 589 cm⁻¹. That leaves out those under 425 cm⁻¹, which together add only 0.02.", "The lowest optical vibration's kinetic energy is 46% Al, 31% Ga and 23% N, and the highest one's 99% N."]}, "run_times": {"this_property": ["r²SCAN DFPT Γ-point phonons, permittivity and Born charges with their ground state (4 atoms, 243 k-points, 243-point k-mesh for the density and further k-points of its own for the field's response): 25 s on 4 vCPUs (Intel Xeon Platinum 8259CL)."]}}